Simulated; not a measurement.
{"formula": "Sr3Bi2Te2S4", "space_group": "R-3m", "property": "relaxed structure and formation energy", "method": {"name": "r²SCAN+rVV10", "program": "dft", "known_error": "On layered crystals in our tests, it missed measured formation enthalpies by 0.08 eV per atom and volumes by 1.9% on average. Its competing phases and elements may have used one too. Put on one zero, their energies agreed within 0.13 meV per atom in nine of ten, but about one magnetic run in fifty ended in another state."}, "notes": ["The values with spin–orbit coupling rest on a further run, with no atom moved. All the others leave it out. In our tests on four compounds of Pb, formation energies lay 0.12 eV per atom below measured enthalpies on average without the coupling, and 0.03 below with it.", "The hull is built from a list of measured and predicted phases of these elements, in the same method. Most of those were relaxed by a learned potential and then loosely by DFT, which in a few left the potential's cell as it was.", "Without spin–orbit coupling, which lowers free atoms of Tl, Pb, Bi and Po, the cohesive energy is too high.", "A label such as Sr1 counts that element's sites, in the structure's order.", "Our list of phases has no other structure of this formula, so none was compared.", "Its two gaps alone don't show whether spin–orbit coupling has inverted the bands.", "Without spin–orbit coupling, the gap in r²SCAN+rVV10 of a compound of Pb, Bi or Po can be far wider than the real one, as it is in PbTe and Bi₂Te₃.", "With spin–orbit coupling a gap in r²SCAN+rVV10 is usually too narrow, unless the bands are inverted, so it needn't be nearer the real one than the gap without."], "values": {"formation_energy_eV_per_atom": -1.5, "energy_above_hull_meV_per_atom": 12, "cohesive_energy_eV_per_atom": 4.07, "band_gap_eV": 1.32, "gap_is_direct": true, "least_direct_gap_eV": 1.32, "density_g_per_cm3": 5.45, "volume_Å3_per_atom": 29.47, "magnetic_order": "none", "formation_energy_with_spin_orbit_eV_per_atom": -1.457, "band_gap_with_spin_orbit_eV": 0.44, "least_direct_gap_with_spin_orbit_eV": 0.44, "dimensions_of_bonding": 2, "is_polar": false, "nearest_neighbours_Å": {"Sr–S": 2.99, "Bi–Te": 3.03}, "neighbours": {"Sr1": "6 S at 3.01 Å [SrS₆ octahedron]", "Sr2": "6 S (3 at 2.99 and 3 at 3.01 Å) [SrS₆ octahedron]", "Bi": "3 Te at 3.03 Å and 3 S at 3.04 Å", "Te": "3 Bi at 3.03 Å", "S1": "3 Sr at 2.99 Å and 3 Bi at 3.04 Å", "S2": "6 Sr at 3.01 Å"}, "lowest_mixture_of_other_formulas": [{"formula": "SrS", "space_group": "Fm-3m", "share_of_atoms": 0.545, "formation_energy_eV_per_atom": -2.489, "structure_is_from": "the Materials Project"}, {"formula": "Bi2Te2S", "space_group": "R-3m", "share_of_atoms": 0.455, "formation_energy_eV_per_atom": -0.339, "structure_is_from": "the Materials Project"}], "energy_above_that_mixture_meV_per_atom": 12}, "structure": {"cell": {"a": 4.261, "c": 61.865}, "sites": [["Sr", "3a", 0, 0, 0], ["Sr", "6c", 0, 0, 0.2773], ["Bi", "6c", 0, 0, 0.4458], ["Te", "6c", 0, 0, 0.1923], ["S", "6c", 0, 0, 0.0835], ["S", "6c", 0, 0, 0.3614]], "relaxed_in": "r²SCAN+rVV10", "before_relaxation": {"source": "a calculated one, made by putting other elements into a structure from the Materials Project or the Crystallography Open Database and relaxing it with the learned potential PET-OMat", "space_group": "R-3m", "cell": {"a": 4.297, "c": 64.596}, "sites": [["Sr", "3a", 0, 0, 0], ["Sr", "6c", 0, 0, 0.2791], ["Bi", "6c", 0, 0, 0.4419], ["Te", "6c", 0, 0, 0.1973], ["S", "6c", 0, 0, 0.0807], ["S", "6c", 0, 0, 0.3604]]}}, "notes_on_the_results": {"notes": ["DFT reaches this structure both by itself and after a learned potential has taken the relaxation's first steps. No distortion of lower symmetry was looked for, except any that an order of spins or orbitals brings, so the crystal may be unstable against one.", "Through its 6 S, Sr1 shares edges with 12 Sr, and corners with 6 Sr (Sr–S–Sr 180°). Through its 6 S, Sr2 shares edges with 9 Sr and 3 Bi, and corners with 3 Sr (Sr–S–Sr 180°) and 3 Bi. Through its 3 Te and 3 S, Bi shares edges with 3 Sr and 6 Bi, and corners with 3 Sr.", "The strongest bonds, judged by their lengths, form layers, and the shortest contact between those is Te–Te at 4.02 Å.", "The formation energy is relative to fcc Sr (ferromagnetic in r²SCAN+rVV10, unlike the real metal; the moments lower that metal by about 8 meV per Sr atom), rhombohedral Bi, trigonal Te and orthorhombic S₈.", "No moments survive from a start with parallel spins.", "The band gap is direct, at Γ."]}, "run_times": {"relaxation_and_ground_state": ["r²SCAN+rVV10 single point, 3 runs (11 atoms): from 10 s (25 k-points) to 15 s (49 k-points, spin-polarised) on 4 vCPUs (Intel Xeon), summing to 39 s.", "r²SCAN+rVV10 relaxation, 3 runs (11 atoms): from 7 s (169 k-points, 2 steps) to 23 s (25 k-points, 6 steps) on 4 vCPUs, summing to 43 s.", "r²SCAN+rVV10 single point with band energies, 3 runs (11 atoms, 49 k-points): from 11 s (bands at 8 k-points) to 25 s (bands at 35 k-points) on 4 vCPUs (Intel Xeon), summing to 47 s.", "r²SCAN+rVV10+SOC single point with band energies (11 atoms, 25 k-points, bands at 10 k-points): 16 s on 4 vCPUs (AMD EPYC 9R45).", "r²SCAN+rVV10+SOC single point with band energies (11 atoms, 25 k-points, with a search for the band edges over many further k-points): 3 s on one H100 GPU.", "Together these used 9.7 vCPU-minutes and 3 s of an H100."]}}